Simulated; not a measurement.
{"material": "amorphous Sr₀.₆Ti₀.₄O₁.₄ on 4H-SiC", "family": "amorphous insulators on GaN and silicon carbide", "design": {"channel": "4H-SiC", "host": "Sr", "guest": "Ti", "share": 0.4, "nitrogen": 0}, "what": "one cell of amorphous Sr₀.₆Ti₀.₄O₁.₄", "formula": "Sr26Ti17O60", "method": "Quenched from the melt with the learned potential PET-MAD, which also gave the vibrations, and relaxed with its cell in r²SCAN (our DFT code). The gap with vibrations is from one snapshot, so its difference from the gap at rest is noisy. A gap is at Γ. It passes over one filled level for every 20 anions, and up to as many empty ones that are spread over fewer than ten atoms. The optical permittivity is from r²SCAN in VASP.", "check_against_measurements": {"summary": "Barriers for holes were compared with 18 photoemission values from three groups, mostly of simple oxides on GaN. A change of insulator within one group's values was 0.63 eV off, against 1.03 eV for predicting no change, but among the metal oxides alone it was hardly better than predicting no change. Barriers for electrons failed the same check (1.6 eV off, no better than no change), and oxynitrides, the interface's own dipole and the other properties are unchecked.", "properties": {"barrier for holes": {"bar": "missed, with an error in a change of 0.63 eV, where 0.5 was allowed and predicting no change gives 1.03", "least_change_taken_as_resolved": "0.65 eV"}}, "failed": {"barrier for electrons": "an error in a change of 1.63 eV, against a bar of 0.50 and 1.60 for predicting no change"}}, "known_limit": "Against 12 measured cases on GaN and SiC, ten of this method's conduction edges were within about 0.8 eV, as often high as low. MgO's was about 3 eV too low, and that of an oxide of Al and Ti 1.5 eV too high. So a change in the barrier for electrons between insulators was no better than predicting none.", "caveats": ["By our own rule, a cell is partly crystallised if its cations' strongest Bragg peak is over half a perfect crystal's. Glassy ones have 0.15 to 0.4 of it, and some lie between.", "The hybrid's gaps of these glasses can miss those of real films by about 2 eV either way. Silica's is 9.9 eV against a measured 8.9 (Afanas'ev and Stesmans, 2000), and MgO's barriers on GaN are 2.3 eV for holes and 0.1 for electrons, against a measured 1.2 and 2.8 (Supardan and colleagues, 2019)."], "quench_ps": 13.8, "partly_crystallised": false, "density_g_cm3": 3.966, "optical_permittivity_zz": 3.329, "gap_ev": {"r2scan": 3.81, "hse06": 4.813, "dielectric_dependent_pbe0": 6.008, "dielectric_dependent_pbe0_with_vibrations": 5.994}, "cations": {"Sr": {"anions_around": 6.423, "median_bond_angstrom": 2.568}, "Ti": {"anions_around": 4.353, "median_bond_angstrom": 1.826}}, "largest_force_left_ev_angstrom": 0.037, "structure_from_learned_potential": {"lattice_angstrom": [[11.943, 0.0, 0.0], [0.0, 11.943, 0.0], [0.0, 0.0, 11.943]], "sites_fractional": [["O", 0.4713, 0.7436, 0.0171], ["O", 0.3273, 0.5338, 0.0961], ["Ti", 0.0224, 0.633, 0.7752], ["O", 0.0585, 0.7681, 0.7156], ["Sr", 0.8607, 0.2008, 0.7453], ["Ti", 0.4245, 0.7829, 0.7282], ["O", 0.3007, 0.0113, 0.863], ["Sr", 0.3119, 0.3606, 0.2104], ["O", 0.3695, 0.7478, 0.3927], ["O", 0.2495, 0.177, 0.306], ["Sr", 0.3864, 0.0507, 0.1816], ["O", 0.876, 0.1004, 0.915], ["Ti", 0.7868, 0.5722, 0.6096], ["Ti", 0.7978, 0.6404, 0.1413], ["O", 0.0579, 0.4529, 0.7339], ["Sr", 0.3113, 0.7229, 0.1856], ["Sr", 0.9208, 0.911, 0.822], ["Sr", 0.6376, 0.8404, 0.1101], ["O", 0.5116, 0.5496, 0.4871], ["Sr", 0.6843, 0.7444, 0.8315], ["O", 0.7237, 0.3309, 0.7965], ["Ti", 0.163, 0.0608, 0.3377], ["Ti", 0.1927, 0.3847, 0.7429], ["Sr", 0.5315, 0.0402, 0.6859], ["O", 0.6652, 0.6637, 0.2362], ["O", 0.2054, 0.1163, 0.0533], ["O", 0.0706, 0.4382, 0.2306], ["O", 0.1586, 0.0742, 0.4958], ["O", 0.7848, 0.058, 0.1316], ["O", 0.8748, 0.9292, 0.4691], ["Ti", 0.7497, 0.0598, 0.9861], ["O", 0.418, 0.0327, 0.4606], ["O", 0.746, 0.4553, 0.1383], ["Sr", 0.9863, 0.7582, 0.5221], ["O", 0.1167, 0.683, 0.2007], ["O", 0.7359, 0.0848, 0.6285], ["O", 0.1806, 0.2542, 0.6482], ["O", 0.8396, 0.3323, 0.3015], ["O", 0.7498, 0.6654, 0.4985], ["O", 0.7054, 0.5676, 0.7359], ["Ti", 0.0489, 0.5783, 0.2852], ["Sr", 0.5458, 0.536, 0.0963], ["Sr", 0.1936, 0.9117, 0.7056], ["Sr", 0.3589, 0.2091, 0.9377], ["O", 0.3821, 0.8671, 0.6061], ["O", 0.1859, 0.8274, 0.5112], ["O", 0.0669, 0.9335, 0.9592], ["Ti", 0.8926, 0.4141, 0.1821], ["O", 0.9534, 0.2288, 0.5586], ["Sr", 0.9947, 0.428, 0.5223], ["Sr", 0.336, 0.5773, 0.8902], ["O", 0.6232, 0.9189, 0.5074], ["O", 0.5178, 0.8741, 0.8088], ["O", 0.2564, 0.9401, 0.315], ["O", 0.2916, 0.8848, 0.0583], ["O", 0.3013, 0.4717, 0.6874], ["O", 0.7915, 0.8484, 0.6799], ["O", 0.9261, 0.5625, 0.0754], ["Sr", 0.8003, 0.4899, 0.9194], ["Sr", 0.9968, 0.1416, 0.0797], ["O", 0.736, 0.9182, 0.9359], ["O", 0.4719, 0.6441, 0.7256], ["O", 0.2291, 0.3613, 0.8872], ["Sr", 0.2892, 0.594, 0.5146], ["O", 0.0305, 0.0565, 0.7065], ["O", 0.0362, 0.0503, 0.2594], ["Ti", 0.7657, 0.9436, 0.5707], ["O", 0.7095, 0.6492, 0.0144], ["Sr", 0.6341, 0.2503, 0.1775], ["Ti", 0.2061, 0.9863, 0.9801], ["O", 0.5406, 0.4177, 0.919], ["Ti", 0.3125, 0.8732, 0.4517], ["O", 0.4378, 0.2334, 0.1216], ["O", 0.63, 0.1279, 0.351], ["O", 0.3149, 0.7821, 0.8297], ["Ti", 0.4209, 0.8716, 0.9532], ["Ti", 0.603, 0.2869, 0.8721], ["O", 0.4999, 0.9741, 0.0225], ["O", 0.0952, 0.5867, 0.4311], ["Sr", 0.8713, 0.9424, 0.2706], ["O", 0.8934, 0.5709, 0.2863], ["Sr", 0.1095, 0.4634, 0.0261], ["O", 0.9366, 0.5956, 0.6321], ["O", 0.7858, 0.434, 0.5419], ["O", 0.9057, 0.675, 0.8574], ["O", 0.5025, 0.2197, 0.7791], ["O", 0.5377, 0.9131, 0.2816], ["Sr", 0.5382, 0.4545, 0.684], ["Sr", 0.7189, 0.5048, 0.3564], ["Ti", 0.4795, 0.4197, 0.4187], ["Sr", 0.7467, 0.2407, 0.4763], ["O", 0.5265, 0.3107, 0.5134], ["Sr", 0.3291, 0.2185, 0.4975], ["Ti", 0.0738, 0.1497, 0.5995], ["O", 0.3278, 0.4102, 0.4128], ["O", 0.5368, 0.4148, 0.2778], ["O", 0.6507, 0.1831, 0.9766], ["Ti", 0.555, 0.007, 0.3962], ["Sr", 0.5782, 0.7338, 0.4144], ["O", 0.1259, 0.613, 0.8901], ["Sr", 0.0235, 0.741, 0.0306], ["O", 0.853, 0.7821, 0.1482], ["O", 0.9428, 0.3332, 0.0634]]}, "structure_after_r2scan": {"lattice_angstrom": [[11.892, 0.107, -0.373], [0.107, 12.079, -0.377], [-0.373, -0.377, 11.834]], "sites_fractional": [["O", 0.4442, 0.7553, 0.009], ["O", 0.3313, 0.5353, 0.0838], ["Ti", 0.0094, 0.6839, 0.7864], ["O", 0.0387, 0.8036, 0.7125], ["Sr", 0.9231, 0.2475, 0.8116], ["Ti", 0.4145, 0.7923, 0.7184], ["O", 0.277, 0.0051, 0.8774], ["Sr", 0.2923, 0.3528, 0.1904], ["O", 0.3739, 0.7292, 0.3851], ["O", 0.2295, 0.1633, 0.339], ["Sr", 0.3693, 0.0471, 0.2064], ["O", 0.8645, 0.1164, 0.9355], ["Ti", 0.801, 0.5672, 0.6061], ["Ti", 0.7894, 0.6474, 0.1352], ["O", 0.0694, 0.3972, 0.7697], ["Sr", 0.3099, 0.7203, 0.1748], ["Sr", 0.9053, 0.941, 0.8195], ["Sr", 0.6262, 0.8528, 0.096], ["O", 0.5142, 0.5518, 0.4843], ["Sr", 0.6804, 0.7525, 0.8226], ["O", 0.729, 0.3105, 0.7686], ["Ti", 0.1493, 0.046, 0.3602], ["Ti", 0.2149, 0.3592, 0.7543], ["Sr", 0.5362, 0.0294, 0.6738], ["O", 0.6669, 0.6486, 0.2331], ["O", 0.1941, 0.1306, 0.0732], ["O", 0.0807, 0.4311, 0.187], ["O", 0.131, 0.0369, 0.5159], ["O", 0.7565, 0.0654, 0.1321], ["O", 0.8809, 0.9097, 0.4787], ["Ti", 0.7341, 0.073, 0.9824], ["O", 0.4632, 0.0749, 0.4669], ["O", 0.748, 0.4627, 0.1101], ["Sr", 0.9827, 0.7378, 0.5088], ["O", 0.1206, 0.6742, 0.2164], ["O", 0.7472, 0.0588, 0.6538], ["O", 0.1963, 0.2409, 0.6394], ["O", 0.8686, 0.3145, 0.2275], ["O", 0.7719, 0.6488, 0.4877], ["O", 0.7094, 0.5694, 0.7217], ["Ti", 0.0595, 0.5585, 0.2765], ["Sr", 0.5467, 0.5254, 0.0922], ["Sr", 0.1848, 0.9238, 0.6965], ["Sr", 0.3907, 0.1763, 0.9521], ["O", 0.3798, 0.8839, 0.5949], ["O", 0.1906, 0.7757, 0.5146], ["O", 0.0406, 0.9506, 0.9828], ["Ti", 0.8977, 0.421, 0.1345], ["O", 0.9527, 0.2286, 0.5803], ["Sr", 0.0211, 0.4164, 0.5574], ["Sr", 0.3311, 0.5988, 0.8821], ["O", 0.6248, 0.9047, 0.5032], ["O", 0.5023, 0.8818, 0.8103], ["O", 0.2497, 0.9276, 0.3332], ["O", 0.2695, 0.8934, 0.0645], ["O", 0.292, 0.4646, 0.6869], ["O", 0.7847, 0.8266, 0.6753], ["O", 0.9177, 0.5775, 0.054], ["Sr", 0.7798, 0.4964, 0.9045], ["Sr", 0.9812, 0.1642, 0.1156], ["O", 0.719, 0.9345, 0.9237], ["O", 0.4688, 0.6555, 0.7172], ["O", 0.2665, 0.3429, 0.8962], ["Sr", 0.2922, 0.5792, 0.5052], ["O", 0.0457, 0.0819, 0.7395], ["O", 0.0237, 0.0412, 0.2709], ["Ti", 0.7695, 0.9266, 0.5748], ["O", 0.6935, 0.6608, 0.0065], ["Sr", 0.637, 0.2312, 0.1922], ["Ti", 0.1807, 0.0003, 0.9943], ["O", 0.5637, 0.4231, 0.8928], ["Ti", 0.3003, 0.8409, 0.453], ["O", 0.4364, 0.2189, 0.1503], ["O", 0.6889, 0.1042, 0.3764], ["O", 0.301, 0.7883, 0.8084], ["Ti", 0.3892, 0.8833, 0.951], ["Ti", 0.6065, 0.2841, 0.8459], ["O", 0.4738, 0.9862, 0.0244], ["O", 0.0964, 0.5483, 0.4286], ["Sr", 0.8432, 0.9685, 0.2908], ["O", 0.9055, 0.5643, 0.2647], ["Sr", 0.1071, 0.4724, 0.9872], ["O", 0.9526, 0.5914, 0.6565], ["O", 0.8126, 0.4299, 0.5364], ["O", 0.8992, 0.7327, 0.8697], ["O", 0.496, 0.2181, 0.755], ["O", 0.5386, 0.9239, 0.2731], ["Sr", 0.5347, 0.469, 0.6785], ["Sr", 0.7521, 0.4851, 0.3408], ["Ti", 0.4961, 0.4212, 0.406], ["Sr", 0.7382, 0.2357, 0.5528], ["O", 0.5444, 0.3249, 0.5105], ["Sr", 0.3498, 0.2353, 0.505], ["Ti", 0.073, 0.1458, 0.6142], ["O", 0.3436, 0.4045, 0.3912], ["O", 0.567, 0.4133, 0.2744], ["O", 0.6247, 0.1913, 0.9664], ["Ti", 0.5782, 0.0091, 0.3986], ["Sr", 0.5876, 0.72, 0.4067], ["O", 0.1204, 0.6423, 0.8897], ["Sr", 0.0095, 0.7639, 0.0581], ["O", 0.8345, 0.7911, 0.1634], ["O", 0.9376, 0.3492, 0.9998]]}, "run_times": ["r²SCAN and HSE06 on the channel's crystal in our DFT code (8 atoms): 8 s on 16 vCPUs (Intel Xeon).", "melt, quench and vibrations of the glass with PET-MAD, 6 runs (103 atoms): 1,849 to 2,406 s each on 4 vCPUs (AMD EPYC).", "r²SCAN relaxation of the glass in our DFT code, 6 runs (103 atoms): 170 to 1,278 s each on 16 vCPUs (AMD EPYC, Intel Xeon).", "levels of the glass in our DFT code, once with HSE06 and twice with dielectric-dependent PBE0, 6 runs (103 atoms): 339 to 687 s each on 16 vCPUs (AMD EPYC, Intel Xeon).", "melt and quench of the insulator on the channel with PET-MAD, 10 runs (276 atoms): 1,218 to 10,679 s each on 16 vCPUs (AMD EPYC).", "r²SCAN relaxation of the stack in our DFT code, 10 runs (372 atoms): 248 to 856 s each on 16 vCPUs (AMD EPYC, Intel Xeon)."]}